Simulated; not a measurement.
{"formula": "CoRh2O4", "space_group": "Fd-3m", "property": "band gap and magnetic moments under pressure", "method": {"name": "r²SCAN+U (U = 2.3 eV on Co), from cells of slightly less and more volume with the shape and atoms relaxed, at 0 K", "program": "dft", "known_error": "In our tests of r²SCAN on nine mostly stiff crystals without moments, the gap's dE/d ln V was on average 1.0 eV from the measured one and its dE/dP 7 meV per GPa, though a soft crystal's error per GPa can be many times that, and those tests say nothing of a magnet's slopes."}, "notes": ["The remaining notes are on the crystal's structure and ground state.", "In our tests on oxides, the gap in r²SCAN with a U missed measured ones by 0.5 eV on average, and was about as often too wide as too narrow.", "r²SCAN+U can choose the wrong magnetic order, or give one to a crystal that really has none."], "caution": "Some of these results are doubtful; see the notes after them.", "structure": {"origin_choice": 2, "cell": {"a": 8.528}, "sites": [["Co", "8a", 0.125, 0.125, 0.125], ["Rh", "16d", 0.5, 0.5, 0.5], ["O", "32e", 0.26, 0.26, 0.26]], "relaxed_in": "r²SCAN+U (U = 2.3 eV on Co)", "starting_structure": "a calculated one from the Materials Project"}, "values": {"gap_slope_with_pressure_meV_per_GPa": 4.4, "gap_slope_with_log_volume_eV": -0.88, "least_direct_gap_slope_with_log_volume_eV": -1.03, "log_moment_slope_with_log_volume": 0.11, "hydrostatic_bulk_modulus_GPa": 201}, "ground_state": {"method": "r²SCAN+U", "program": "dft", "energy_above_hull_meV_per_atom": 0, "band_gap_eV": 1.28, "magnetic_order": "antiferromagnetic"}, "notes_on_the_results": {"notes": ["With 2% less and more volume (steps of 0.02 in ln V), and the shape and atoms relaxed, in the same magnetic order, the pressure changes by +4.21 and −3.84 GPa, which is a bulk modulus of 201 GPa.", "The r²SCAN+U gap changes by +17 meV when squeezed and by −19 meV when stretched, so dE/d ln V is −0.88 eV and dE/dP is 4.4 meV per GPa.", "The least direct gap changes by +21 meV when squeezed and by −21 meV when stretched, so its dE/d ln V is −1.03 eV and its dE/dP is 5.1 meV per GPa.", "The integral of the spin density's size, which is 0.42 μB per atom, changes by −0.23% when squeezed and by +0.21% when stretched, so d ln m/d ln V is 0.11.", "A slope of under 1 eV in the volume is within the method's error, so even its sign is unsure."]}, "run_times": {"this_property": ["r²SCAN+U relaxation in a fixed cell, 3 runs (14 atoms, 6×6×6 k-mesh, spin-polarised, 3 steps): 13 to 17 s each on 16 vCPUs (AMD EPYC), summing to 45 s.", "r²SCAN+U single point with band energies, 3 runs (14 atoms, 6×6×6 k-mesh, spin-polarised): from 24 s (bands at 23 k-points) to 25 s (bands at 22 k-points) on 4 vCPUs, summing to 74 s.", "Together these used 17 vCPU-minutes."]}}